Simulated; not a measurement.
{"subject": "InSb with As on 3.12% of the Sb sites (4.5×10²⁰ cm⁻³)", "series": ["Dopants on 3.12% of the Sb sites of InSb (4.5×10²⁰ cm⁻³)", "As on Sb in InSb"], "host": {"name": "InSb", "space_group": "F-43m", "conventional_vectors_ang": {"a": [6.521, 0.0, 0.0], "b": [0.0, 6.521, 0.0], "c": [0.0, 0.0, 6.521]}, "about": "Its lattice was relaxed beforehand in our DFT code, with r²SCAN+rVV10.", "conduction_edge_at": "Γ", "valence_edge_at": "Γ"}, "cell": {"about": "One neutral dopant in a periodic cell with the undoped lattice, so the dopants form an ordered array, all of them substitutional, with no pairs, clusters or compensating defects. It doesn't show whether so much can be dissolved, or how much of it would be active in a real sample. In particular, one neutral dopant can't form a negative DX centre by taking another's electron.", "formula": "In32Sb31As", "nearest_dopants_apart_ang": 13.0, "vectors_ang": [[13.041, 0.0, 0.0], [0.0, 13.041, 0.0], [0.0, 0.0, 13.041]]}, "structure": {"method": "r²SCAN in VASP 6.6.1 (our patched build), on a k-mesh of 3×3×3, through Γ, with our own optimiser. PBEsol first relaxed 6 starts with no symmetry in a cell of 64 atoms: the dopant on its site, with its neighbours moved out or in, with a bond broken in either of two ways, and shaken. r²SCAN then relaxed the lowest few there, each with the symmetry that it nearly had, and the best once more with no symmetry and a bond stretched. A form with less symmetry is taken only if it's lower by about 0.03 eV. In r²SCAN, a dopant whose valence differs from the replaced atom's began with a moment, and unless one is given lost it, or was lower without it. A hybrid's own relaxation, which wasn't run, might trap a carrier that this leaves free.", "site": "Sb site, beside 4 In", "point_group": "-43m", "keeps_the_site's_symmetry": true, "dopant's_move_ang": 0.0, "bonds_ang": ["In 2.683", "In 2.683", "In 2.683", "In 2.683"], "the_replaced_atom's_bonds_ang": ["In 2.824", "In 2.824", "In 2.824", "In 2.824"], "atoms_near_the_dopant_ang": ["As 0.000 0.000 0.000", "In 1.549 -1.549 1.549", "In 1.549 1.549 -1.549", "In -1.549 -1.549 -1.549", "In -1.549 1.549 1.549"]}, "lattice_strain": {"method": "r²SCAN in VASP 6.6.1 (our patched build): the doped cell's stress, less the undoped cell's and corrected for the plane waves' cutoff and the forces left on its atoms, over the host's stiffness. This is the strain that would free the cell, to first order, averaged over the dopant's orientations. It includes the free carriers' own effect. The bands below are at the undoped lattice, and the gap's further change is the undoped host's under this strain, in r²SCAN.", "known_error": "Against measured lattices, for 17 dopants in Si, Ge, diamond, GaAs, GaSb and two oxides, the median error in the strain over the dopants' density was 0.25 Å³, or 9%, with every sign right, which passed our check. In those oxides, Nb's in SrTiO₃ was 1% too large, and Sn's in In₂O₃ 37% too small. It has no layered host.", "mean_linear_strain_percent": -0.207, "linear_strain_over_the_dopants'_density_ang3": -4.6, "gap's_further_change_eV": 0.038}, "bands": {"method": "Each method is a self-consistent run in VASP 6.6.1 (our patched build) on the structure above, with a Gaussian smearing of 0.08 eV and no spin–orbit coupling. Our own script unfolds its orbitals by projecting them on the host's Bloch states. A doped cell's band edge is where most of the weight of the host's edge state has gone, so the dopant's own states may lie in the gap beyond it. Where the dopant splits degenerate states, an edge or valley is the mean of those that fold onto one k-point of the cell. Changes are from the same cell with no dopant, and an edge's own shift is against the mean potential at the cores of the host's atoms beyond the dopant's neighbours. A share on an atom is that of the weight within all the atoms' spheres. Carriers count as free where over half of their orbital (or 35%, if that gives a whole number of them) lies on the host's few states nearest the edge, or nearly all on its nearest dozen, and the edge itself holds some. Two filled orbitals that share one such state evenly count as one. The plane waves reach 330 eV, with the PAW files As_GW, In_d_GW and Sb_GW. The array folds host states near the conduction edge onto each other, and the dopant's self-consistent potential mixes them. The scattering potential is the root-mean-square matrix element between those that first become nearly level, about 0.74 eV from the edge and 0.83 Å⁻¹ apart, times the cell's volume. Where a second band is nearly level at the same wavevector, the mean includes the element with it too, which may be zero by symmetry. In the Born approximation the rate of scattering between them goes as its square. It isn't a mobility, and says nothing of scattering between other states. It's left out where the dopant mixes them strongly with further levels.", "known_error": "For 11 isovalent dopants in tetrahedral hosts and In₂O₃, HSE06's change of gap, with the lattice free, always had the measured sign, and a median error of 0.02 eV, or 18% (15 to 34% in the meta-GGAs). It missed our check on the differences between one host's dopants. In our tests on F in ZnO and Al in Si, a cutoff of 620 eV with finer grids moved the meta-GGAs' change of gap, Fermi level and mass by at most 1%. For Al in 54 atoms of Si, a finer k-mesh moved HSE06's by 3%, 1% and under 1%. The array's shape matters. For 147 dopants in two shapes of cell, scaled to one concentration, r²SCAN's change of gap differed by a median of 0.012 eV (28% of it), and for one in ten by over 0.04 eV, or more than its own size. ", "HSE06, a screened hybrid": {"k_mesh": "2×2×2, shifted off Γ", "spin": "It was run without spin.", "outcome": "It gives no free carriers.", "undoped_gap_eV": 0.317, "gap_change_eV": -0.069, "conduction_edge": {"shift_eV": -0.085, "weight_kept_percent": 97, "on_the_dopant_percent": 1.9}, "valence_edge": {"shift_eV": -0.016, "weight_kept_percent": 99, "on_the_dopant_percent": 1.2}, "gap_between_the_cell's_filled_and_empty_bands_at_the_k_points_run_eV": 0.248, "conduction_band_at_the_level_that_one_electron_for_each_dopant_would_reach": {"slope_over_the_undoped_band's": 0.99, "at_each_pair_of_k_points": [0.99, 0.99], "with_only_the_seven_nearest_put_down_to_the_array": 0.99, "with_the_array's_own_slowing": 0.97, "weight_kept_percent": 98, "on_the_dopant_percent": 2.3, "mostly_in_its_shell": "s", "on_the_replaced_atom_when_undoped_percent": 1.5}, "scattering_potential_for_electrons_eV_ang3": 120.0}, "r²SCAN, a meta-GGA": {"k_mesh": "6×6×6, shifted off Γ", "spin": "It was run without spin.", "outcome": "It gives no free carriers.", "gap_change_eV": -0.067, "conduction_edge": {"shift_eV": -0.084, "weight_kept_percent": 96, "on_the_dopant_percent": 1.8}, "valence_edge": {"shift_eV": -0.017, "weight_kept_percent": 99, "on_the_dopant_percent": 1.3}, "conduction_band_at_the_level_that_one_electron_for_each_dopant_would_reach": {"slope_over_the_undoped_band's": 0.99, "at_each_pair_of_k_points": [0.99, 0.99], "with_only_the_seven_nearest_put_down_to_the_array": 0.98, "with_the_array's_own_slowing": 0.97, "weight_kept_percent": 98, "on_the_dopant_percent": 2.2, "mostly_in_its_shell": "s", "on_the_replaced_atom_when_undoped_percent": 1.4}, "scattering_potential_for_electrons_eV_ang3": 120.0}, "TASK, a meta-GGA made for band gaps": {"k_mesh": "6×6×6, shifted off Γ", "spin": "It was run without spin.", "outcome": "It gives no free carriers.", "gap_change_eV": -0.062, "conduction_edge": {"shift_eV": -0.082, "weight_kept_percent": 97, "on_the_dopant_percent": 2.0}, "valence_edge": {"shift_eV": -0.02, "weight_kept_percent": 99, "on_the_dopant_percent": 1.3}, "conduction_band_at_the_level_that_one_electron_for_each_dopant_would_reach": {"slope_over_the_undoped_band's": 0.99, "at_each_pair_of_k_points": [0.99, 0.99], "with_only_the_seven_nearest_put_down_to_the_array": 0.99, "with_the_array's_own_slowing": 0.97, "weight_kept_percent": 98, "on_the_dopant_percent": 2.6, "mostly_in_its_shell": "s", "on_the_replaced_atom_when_undoped_percent": 1.6}, "scattering_potential_for_electrons_eV_ang3": 130.0}, "LAK, a meta-GGA made for gaps and bonding": {"k_mesh": "6×6×6, shifted off Γ", "spin": "It was run without spin.", "outcome": "It gives no free carriers.", "gap_change_eV": -0.063, "conduction_edge": {"shift_eV": -0.081, "weight_kept_percent": 96, "on_the_dopant_percent": 2.0}, "valence_edge": {"shift_eV": -0.018, "weight_kept_percent": 99, "on_the_dopant_percent": 1.2}, "conduction_band_at_the_level_that_one_electron_for_each_dopant_would_reach": {"slope_over_the_undoped_band's": 0.99, "at_each_pair_of_k_points": [0.99, 0.99], "with_only_the_seven_nearest_put_down_to_the_array": 0.98, "with_the_array's_own_slowing": 0.97, "weight_kept_percent": 98, "on_the_dopant_percent": 2.2, "mostly_in_its_shell": "s", "on_the_replaced_atom_when_undoped_percent": 1.5}, "scattering_potential_for_electrons_eV_ang3": 110.0}}, "run_times": ["PBEsol relaxation of a doped cell in VASP, 6 runs (64 atoms): 202 to 485 s each on 8 vCPUs (AMD EPYC, Intel Xeon).", "r²SCAN relaxation of a doped cell in VASP, 2 runs (64 atoms): 274 to 2,243 s each on 32 vCPUs (AMD EPYC, Intel Xeon).", "r²SCAN stress of the doped cell in VASP (64 atoms): 1,101 s on 32 vCPUs (AMD EPYC).", "r²SCAN stress of the undoped cell in VASP (64 atoms): 1,483 s on 32 vCPUs (AMD EPYC).", "r²SCAN bands of the doped cell in VASP (64 atoms): 1,395 s on 32 vCPUs (Intel Xeon).", "r²SCAN bands of the undoped cell in VASP (64 atoms): 1,337 s on 32 vCPUs (AMD EPYC).", "TASK bands of the doped cell in VASP (64 atoms): 1,152 s on 32 vCPUs (AMD EPYC).", "TASK bands of the undoped cell in VASP (64 atoms): 1,021 s on 32 vCPUs (Intel Xeon).", "LAK bands of the doped cell in VASP (64 atoms): 1,320 s on 32 vCPUs (Intel Xeon).", "LAK bands of the undoped cell in VASP (64 atoms): 1,173 s on 32 vCPUs (AMD EPYC).", "HSE06 bands of the doped cell in VASP (64 atoms): 6,179 s on 32 vCPUs (Intel Xeon).", "HSE06 bands of the undoped cell in VASP (64 atoms): 4,522 s on 32 vCPUs (Intel Xeon)."]}